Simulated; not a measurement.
{"formula": "CdSe", "space_group": "P6_3mc", "property": "the elastic constants, and the bulk, shear and Young's moduli", "method": {"name": "small strains, starting from the crystal as relaxed in r²SCAN+D3", "program": "our DFT code", "run_in": "r²SCAN+D3", "as_run": ["Our DFT code strained the relaxed crystal, in r²SCAN+D3."], "in_general": "The cell is strained slightly along each independent direction, its atoms are relaxed, and the elastic constants are read from the stresses, in the ground state's own method and magnetic order. The moduli are Hill's means for a dense polycrystal at 0 K. They say how a perfect crystal gives at first, and nothing of when it yields or breaks. Our DFT code, VASP or ABINIT gives the forces and stresses, and our own scripts fit the constants to them. Outside our DFT code they also relax the atoms, and they correct VASP's stress for its cutoff."}, "notes": ["Our DFT code strained the relaxed crystal, in r²SCAN+D3."], "structure": {"cell": {"a": 4.317, "c": 7.041}, "sites": [["Cd", "2b", "1/3", "2/3", 0], ["Se", "2b", "1/3", "2/3", 0.3759]], "relaxed_in": "r²SCAN+D3", "starting_structure": "a measured one from the Crystallography Open Database"}, "values": {"bulk_modulus_in_GPa": 54, "shear_modulus_in_GPa": 14, "Young's_modulus_in_GPa": 40}, "notes_on_the_results": {"notes": ["Elastic constants in GPa (atoms relaxed under strains of about 1%, x along a and y in the plane of a and b): C₁₁ = 73.9, C₁₂ = 46.5, C₁₃ = 39.6, C₃₃ = 83.2, C₄₄ = 12.4.", "A polycrystal, by Hill's mean: bulk modulus 53.6 GPa, shear modulus 14.4 GPa, Young's modulus 39.7 GPa, Poisson's ratio 0.38."]}, "run_times": {"this_calculation": ["Our DFT code, r²SCAN+D3 relaxation in a fixed cell for the elastic constants, 5 runs (4 atoms, 196 k-points): from 9 s (1 step) to 87 s (3 steps) on 4 vCPUs (Intel Xeon), summing to 2.7 min."]}}